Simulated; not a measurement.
{"formula": "BaMgTe2", "space_group": "Pnma", "property": "point defect", "of": {"defect": "La on Ba's site"}, "method": {"name": "DD-RSH-CAM supercell at one k-point, with the atoms held where r²SCAN+rVV10 left them after a search in PBEsol, and corrected for its size", "program": "VASP 6.6.1, with our DFT code for the band gap and the permittivities, and pydefect 0.10.1 for the correction", "known_error": "Seventeen donors' levels were 0.19 eV from measured ones on average, but the six deeper than 0.1 eV were 0.4 off and the worst 1.7."}, "notes": ["Charges from +1 to −1 were calculated, in a supercell of 64 atoms whose images lie 12.2 Å apart. There, at one mean-value k-point, away from Γ, VASP relaxed 13 defect structures with PBEsol, and then, with r²SCAN+rVV10, the best at each charge that the defect held. A relaxation stops, often at its first step in the second functional, once it is predicted to gain under 4 meV more in the first or 8 meV in the second, and that gain is counted. One that runs out of steps may have up to 50 meV left. The size correction (after Kumagai and Oba) uses a static permittivity of 11 to 25 by axis.", "Only the nearest neighbours are listed, so longer bonds may be left out.", "The remaining notes are on the crystal's structure and ground state.", "The gap in r²SCAN+rVV10 is typically 20 to 30% too narrow, by our tests.", "With spin–orbit coupling a gap in r²SCAN+rVV10 is usually too narrow, so it needn't be nearer the real one than the gap without."], "caution": "Some of these results are doubtful; see the notes after them.", "values": {"host_band_gap_eV": 2.27, "stable_charges": [1, 0], "transition_levels": [{"charges": "+1/0", "above_valence_band_eV": 2.22, "below_conduction_band_eV": 0.06}]}, "structure": {"cell": {"a": 8.009, "b": 4.632, "c": 14.987}, "sites": [["Ba", "4c", 0.1248, 0.25, 0.1408], ["Mg", "4c", 0.4112, 0.25, 0.8927], ["Te", "4c", 0.1259, 0.25, 0.7535], ["Te", "4c", 0.2201, 0.25, 0.4765]], "relaxed_in": "r²SCAN+rVV10", "starting_structure": "a calculated one from the Alexandria database"}, "ground_state": {"method": "r²SCAN+rVV10", "program": "our DFT code", "energy_above_hull_meV_per_atom": 37, "magnetic_order": "none"}, "notes_on_the_results": {"notes": ["VASP then ran DD-RSH-CAM on three of the defect's structures and on the perfect cell, with the atoms held. Those are the states that were stable in r²SCAN or might become so, with any other spin that lay lowest in PBEsol but that neither of the two could hold, and the hybrid hasn't tested any other charge. The valence-band top is the perfect cell's highest level, moved by r²SCAN's step from its k-point to the true top, and the gap of 2.3 eV is DD-RSH-CAM's by our DFT code. These values leave out spin–orbit coupling, which narrows the ground state's gap by 0.12 eV. DD-RSH-CAM's share of exact exchange falls from 100% at short range to 16% at long range, which is the inverse of the crystal's electronic permittivity, and is half way between at 0.4 Å.", "As the Fermi level rises through the gap, the defect's charge goes from +1 to 0. (+1/0) lies 2.22 eV above the valence-band top and 0.06 eV below the conduction-band bottom. No negative state was found to be stable in the gap (though the crossing (0/−1) lies only 0.19 eV inside the conduction band).", "Counting from the valence-band top, the study from r²SCAN+rVV10's energies, in HSE06's gap of 1.9 eV, has (+1/0) shallow, about 0.016 eV from the conduction-band bottom by a hydrogen-like model.", "At a charge of +1, it has 7 Te at 3.29 to 3.55 Å, where Ba had 7 Te at 3.45 to 3.69 Å. At a charge of 0, with one unpaired electron and 48% of the atoms' spin on one La, it has 7 Te at 3.32 to 3.53 Å, where Ba had 7 Te at 3.45 to 3.69 Å.", "Where La has a partly filled d or f shell, its levels are less sure, since its structures and spins come from semilocal functionals, and a hybrid too can misplace such a shell. At a charge of −1 the extra electrons spread widely from each of the search's usual starting structures that settled in PBEsol, whose conduction band lies too low. So four distorted starting structures were relaxed again at a k-point where that band lies 0.38 eV higher. The lowest structure that kept those electrons localised was relaxed in r²SCAN+rVV10 at the usual k-point, and kept them there too."]}, "run_times": {"this_property": ["Our DFT code, r²SCAN DFPT permittivity and Born charges with their ground state (16 atoms, 30 k-points, further k-points of its own for the field's response): 3.6 min on 4 vCPUs (AMD EPYC 9R45).", "Our DFT code, RPA@r²SCAN dielectric matrix at one q-point with its ground state (16 atoms, 2 k-points, 2,320 empty bands, 100 eV screening cutoff): 2.4 min on 16 vCPUs (Intel Xeon).", "Our DFT code, DD-RSH-CAM single point (16 atoms, 30 k-points): 2.6 min on 32 vCPUs (Intel Xeon).", "Our DFT code, r²SCAN single point, 2 runs (16 atoms): 25 s (24 k-points) and 34 s (72 k-points) on 4 vCPUs (Intel Xeon).", "Our DFT code, r²SCAN single point with band energies (16 atoms, 24 k-points, bands at 86 k-points): 40 s on 4 vCPUs (Intel Xeon 6975P-C).", "Our DFT code, r²SCAN single point with band energies (16 atoms, 24 k-points, bands at 7 k-points): 5 s on 16 vCPUs (AMD EPYC).", "Our DFT code, HSE06 single point (16 atoms, 30 k-points): 90 s on 32 vCPUs (AMD EPYC).", "Our DFT code, r²SCAN single point with band energies (16 atoms, 32 k-points, bands at 4 k-points): 21 s on 4 vCPUs (AMD EPYC).", "Our DFT code, r²SCAN DFPT Γ-point phonons, permittivity and Born charges with their ground state (16 atoms, 30 k-points, further k-points of its own for the field's response): 86 s on 16 vCPUs (AMD EPYC).", "pydefect, finite-size charge corrections, 19 runs: 2 to 3 s each on 4 vCPUs, summing to 51 s.", "Its runs, timed or not, include those on the perfect crystal, and the semilocal search for the defect's structures."]}}